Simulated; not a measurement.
{"formula": "ScIr2", "space_group": "Fd-3m", "property": "relaxed structure and ground state", "method": {"name": "vdW-DF3-opt2", "program": "VASP 6.6.1", "in_general": "The crystal is relaxed with density functional theory in VASP, a plane-wave PAW code, using vdW-DF3-opt2, a nonlocal van der Waals functional, with spin. DFT starts from a learned potential's guess (PET-MAD or PET-OMat) where that lies near the starting structure, and from the starting structure too where the guess goes far. A few collinear magnetic orders are tried wherever a moment survives, and the relaxation keeps the starting symmetry unless such an order lowers it. All this is at 0 K, for perfectly ordered crystals, without zero-point energy, spin–orbit coupling or a Hubbard U. VASP gives the energies, forces and stresses, and our own optimiser moves the atoms and the cell, with the stress corrected for the finite cutoff."}, "values": {"volume_Å3_per_atom": 16.61, "density_g_per_cm3": 14.31, "formation_energy_eV_per_atom": -0.742, "band_gap_eV": 0.0, "magnetic_order": "none"}, "structure": {"origin_choice": 2, "cell": {"a": 7.36}, "sites": [["Sc", "8a", 0.125, 0.125, 0.125], ["Ir", "16d", 0.5, 0.5, 0.5]], "relaxed_in": "vdW-DF3-opt2", "starting_structure": "a measured one from the Crystallography Open Database", "before_relaxation": {"space_group": "Fd-3m", "origin_choice": 2, "cell": {"a": 7.348}, "sites": [["Sc", "8a", 0.125, 0.125, 0.125], ["Ir", "16d", 0.5, 0.5, 0.5]]}}, "measured": ["Measured at an unlisted temperature: a = 7.348 Å (Compton and Matthias, Acta Crystallographica 12, 651, 1959; COD 2310175). The relaxed volume is 0.5% larger."], "notes_on_the_results": {"notes": ["Relaxed ScIr₂: space group Fd-3m, 6 atoms in the primitive cell, 16.61 Å³ per atom, 14.31 g/cm³", "Neighbours: Sc has 12 Ir at 3.05 Å and 4 Sc at 3.19 Å. Ir has 6 Ir at 2.60 Å and 6 Sc at 3.05 Å [icosahedron].", "Formation energy: −0.742 eV per atom, from hcp Sc (space group P6_3/mmc) and fcc Ir (space group Fm-3m).", "Magnetism: no moments. No lower state came from starting with parallel or opposed spins.", "Band gap (vdW-DF3-opt2): none, so it is a metal. The density of states at the Fermi level, averaged over about 0.1 eV, is 0.62 per eV per atom."]}, "run_times": {"this_calculation": ["VASP, vdW-DF3-opt2 single point, 9 runs: from 21 s (6 atoms, 6×6×6 k-mesh, light settings) to 1.9 min (12 atoms, 108 k-points, spin-polarised, light settings) on 16 vCPUs, summing to 7.6 min.", "The learned potential PET-OMat, finite-difference Hessian to precondition DFT's relaxation (6 atoms): 12 s on 4 vCPUs (AMD EPYC).", "VASP, vdW-DF3-opt2 relaxation (6 atoms, 6×6×6 k-mesh, 3 steps): 82 s on 16 vCPUs (AMD EPYC).", "VASP, vdW-DF3-opt2 single point with band energies (6 atoms, 432 k-points, bands at 51 k-points): 46 s on 16 vCPUs (AMD EPYC).", "Together these used 2.6 vCPU-hours."]}}